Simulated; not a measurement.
{"formula": "Ca3MoN4", "space_group": "Pnma", "property": "orbital make-up of the electronic states", "method": {"name": "r²SCAN, with Löwdin's projections of the states", "program": "our DFT code", "known_error": "In our tests on 61 crystals, our DFT code and VASP agreed within 0.05 eV on a centre and 1 point on a share nine times in ten, but another choice of orbitals often changes a share by 10 to 60% of itself, and typically moves a centre by 0.1 eV, or by 0.3 for an early metal's d and 0.7 for a metal's p."}, "notes": ["Our DFT code projects the states on free atoms' orbitals, made orthogonal by Löwdin's method, and our own script averages over energy, so counts and shares are approximate.", "A shell's centre is the mean energy of the middle 80% of its filled states, over all its element's atoms, and its marks are the means around their 10% and 90% points. Its count includes its share of the bonds, so a formally empty shell has one too.", "What a shell has below the lowest energy that is counted, as in the 2s bands of N, O and F, is left out, so its count can be short.", "Energies are from the valence-band top, and states are counted down to −12 eV. A shell may have gaps between its marks, so its centre is a mean and needn't be a level. Weight in a distant band can pull a mark far out, and the centre too.", "The shares of the highest filled and the lowest empty state are means over any states that are degenerate with them. Those within 0.3 eV can differ, since a flatter band nearby can outweigh that state.", "The rest of the states lies in shells that aren't named, such as most elements' outer s, or in no orbital, as between the atoms. Most metals' empty p shells aren't projected on, so their neighbours' counts and shares take in part of that weight.", "The empty d shell of Ca is projected on for the shares, and not for the counts.", "The d shell of Ca is wide enough to take in part of the neighbours' states, so its weight in the filled states can be too high.", "The remaining notes are on the crystal's structure and ground state.", "The gap in r²SCAN is typically 20 to 30% too narrow, by our tests."], "caution": "The crystal's structure or ground state is in some doubt; see the notes after the results.", "values": {"filled_shells": {"Mo 4d": {"electrons_per_atom": 3.9, "centre_eV": -3.42, "lower_mark_eV": -4.0, "upper_mark_eV": -2.5}, "N 2p": {"electrons_per_atom": 4.4, "centre_eV": -1.92, "lower_mark_eV": -3.7, "upper_mark_eV": -0.5}}, "shares_within_0.3_eV_of_the_valence_band_top_percent": {"N 2p": 86, "Ca 3d": 9, "Mo 4d": 2, "the rest": 3}, "shares_within_0.3_eV_of_the_conduction_band_bottom_percent": {"Ca 3d": 42, "Mo 4d": 39, "N 2p": 11, "the rest": 7}, "shares_of_the_highest_filled_state_percent": {"N 2p": 90, "Ca 3d": 7, "Mo 4d": 1, "the rest": 2}, "shares_of_the_lowest_empty_state_percent": {"Mo 4d": 43, "Ca 3d": 41, "N 2p": 8, "the rest": 8}}, "structure": {"cell": {"a": 6.286, "b": 7.887, "c": 9.272}, "sites": [["Ca", "4c", 0.1736, 0.25, -0.0681], ["Ca", "8d", 0.1374, 0.4774, 0.2062], ["Mo", "4c", 0.1485, 0.25, 0.4843], ["N", "4c", 0.0663, 0.25, 0.6828], ["N", "4c", 0.4124, 0.25, 0.1383], ["N", "8d", 0.1896, 0.5613, 0.9417]], "relaxed_in": "r²SCAN", "starting_structure": "a guess, made by putting other elements into a known structure and scaling its cell"}, "ground_state": {"method": "r²SCAN", "program": "our DFT code", "energy_above_hull_meV_per_atom": 68, "magnetic_order": "none"}, "notes_on_the_results": {"notes": ["The remaining notes are on the crystal's structure and ground state.", "The crystal's relaxation moved far from the starting structure.", "The crystal lies 68 meV per atom above another structure of this formula, one from OQMD in space group Pmn2_1."]}, "run_times": {"this_property": ["Our DFT code, r²SCAN single point with density of states, 2 runs (32 atoms, 48 k-points, 378-point k-mesh for the density of states): 36 to 53 s each on 16 vCPUs (AMD EPYC).", "Of these, the runs added for the analysis of the shells (methods run: r²SCAN) used 14 vCPU-minutes.", "Of these, the runs added for the analysis of the band edges (methods run: r²SCAN) used 9.6 vCPU-minutes.", "A calculation may also rest on runs that weren't added for it."]}}